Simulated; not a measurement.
{"formula": "TiZnAl", "space_group": "Imma", "property": "relaxed structure and formation energy", "method": {"name": "r²SCAN", "program": "dft", "known_error": "On alloys and other crystals with few anions or none in our tests, it missed measured formation enthalpies by 0.05 eV per atom and volumes by 1.5% on average. Its competing phases and elements may have used any of our builds. Put on one zero, their energies agreed within 0.13 meV per atom in nine of ten, but about one magnetic run in fifty ended in another state."}, "notes": ["A learned potential took the relaxation's first steps, and DFT finished it. No distortion of lower symmetry was looked for, except any that an order of spins or orbitals brings, so the crystal may be unstable against one.", "The hull is built from a list of measured and predicted phases of these elements, in the same method. Most of those were relaxed by a learned potential and then loosely by DFT, which in a few left the potential's cell as it was.", "In our tests the cohesive energies of 22 transition metals missed by 0.4 eV per atom on average, and a compound carries its elements' errors in proportion.", "The states at the Fermi level are averaged over about 0.1 eV.", "The formation energy is relative to ω-Ti (lower in r²SCAN than its usual form), hcp Zn and fcc Al.", "Our list of phases has no other structure of this formula, so none was compared.", "r²SCAN can give a metal moments that are too large, or that the real one lacks, and can choose the wrong order."], "caution": "Some of these results are doubtful; see the notes after them.", "structure": {"cell": {"a": 4.969, "b": 5.154, "c": 7.13}, "sites": [["Ti", "4e", 0, 0.25, 0.6301], ["Zn", "4c", 0.25, 0.25, 0.25], ["Al", "4a", 0, 0, 0]], "relaxed_in": "r²SCAN", "before_relaxation": {"source": "a guess, made by putting other elements into another crystal's structure, and relaxing or resizing it with learned potentials", "space_group": "Imma", "cell": {"a": 4.975, "b": 5.127, "c": 7.099}, "sites": [["Ti", "4e", 0, 0.25, 0.6273], ["Zn", "4c", 0.25, 0.25, 0.25], ["Al", "4a", 0, 0, 0]]}}, "values": {"formation_energy_eV_per_atom": -0.37, "energy_above_hull_meV_per_atom": 18, "cohesive_energy_eV_per_atom": 3.62, "band_gap_eV": 0.0, "states_at_fermi_level_per_eV_per_atom": 0.45, "unenhanced_sommerfeld_coefficient_mJ_per_K2_per_mol_of_atoms": 1.07, "density_g_per_cm3": 5.1, "volume_Å3_per_atom": 15.22, "magnetic_order": "antiferromagnetic", "kind_of_order_is_decided_in_this_method": false, "net_moment_μB_per_formula_unit": 0.0, "dimensions_of_bonding": 3, "is_polar": false, "nearest_neighbours_Å": {"Zn–Zn": 2.48, "Zn–Al": 2.53, "Ti–Al": 2.94}, "neighbours": {"Ti": "6 Al (2 at 2.94 and 4 at 2.95 Å), 6 Zn (2 at 2.98 and 4 at 2.99 Å) and 4 Ti (2 at 3.02 and 2 at 3.18 Å)", "Zn": "2 Zn at 2.48 Å, 4 Al at 2.53 Å and 6 Ti (2 at 2.98 and 4 at 2.99 Å) [icosahedron]", "Al": "4 Zn at 2.53 Å, 2 Al at 2.58 Å and 6 Ti (2 at 2.94 and 4 at 2.95 Å) [icosahedron]"}, "lowest_mixture_of_other_formulas": [{"formula": "Ti2Zn3Al3", "space_group": "Pmmm", "share_of_atoms": 0.533, "formation_energy_eV_per_atom": -0.397, "structure_is_from": "OQMD"}, {"formula": "TiAl", "space_group": "P4/mmm", "share_of_atoms": 0.267, "formation_energy_eV_per_atom": -0.444, "structure_is_from": "the Materials Project"}, {"formula": "TiZn2", "space_group": "P6_3/mmc", "share_of_atoms": 0.2, "formation_energy_eV_per_atom": -0.29, "structure_is_from": "the Materials Project"}], "energy_above_that_mixture_meV_per_atom": 18}, "notes_on_the_results": {"notes": ["The relaxed crystal is itself among the listed phases, one built by analogy with a form of HfZnAl.", "The magnetic order is undecided, since the lowest states are too close to rank with confidence.", "In its magnetic order, a distortion strains the crystal by up to 0.5% and shifts atoms by up to 0.02 Å, which is averaged out in the structure that is given."]}, "run_times": {"relaxation_and_ground_state": ["The learned potential PET-MAD, first guess at the structure, which DFT may not use (6 atoms): 13 s on 4 vCPUs (AMD EPYC).", "r²SCAN single point, 4 runs (6 atoms): from 7 s (5×5×5 k-mesh, spin-polarised) to 24 s (10×10×10 k-mesh, spin-polarised) on 4 vCPUs (AMD EPYC), summing to 53 s.", "r²SCAN single point, 11 runs (spin-polarised): from 7 s (12 atoms, 256 k-points, light settings) to 21 s (24 atoms, 128 k-points, light settings) on 16 vCPUs (AMD EPYC), summing to 1.9 min.", "r²SCAN relaxation, 3 runs (spin-polarised): from 12 s (6 atoms, 432 k-points, 5 steps) to 17 s (12 atoms, 216 k-points, 6 steps) on 16 vCPUs (AMD EPYC), summing to 45 s.", "r²SCAN single point (6 atoms, 8×8×8 k-mesh, spin-polarised, light settings): 85 s on 4 vCPUs (AMD EPYC).", "r²SCAN single point with band energies (12 atoms, 500 k-points, bands at 356 k-points, spin-polarised): 28 s on 16 vCPUs (AMD EPYC).", "Together these used 61 vCPU-minutes."]}}